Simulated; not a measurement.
{"formula": "Ag2W2O7", "space_group": "C2/m", "property": "electric field gradients and quadrupole couplings", "method": {"name": "r²SCAN", "program": "dft", "known_error": "In our tests on 74 crystals, 83 quadrupole couplings of various elements lay typically 10% from the measured ones, and within 25% four times in five, though small ones can be far off."}, "notes": ["The gradients are for atoms at rest. Vzz is the tensor's principal value of largest size. A coupling is the size of eQVzz/h, for the isotope's tabulated quadrupole moment Q (Stone, IAEA, INDC(NDS)-0833, 2021). A site's number counts its element's sites in the structure's order.", "Spin–orbit coupling is left out, which can move the gradients at and beside W. In our tests it moved some heavy elements' by next to nothing, and Bi's in Bi₂Se₃ by over half.", "We haven't compared a gradient at W with measurement, so the known error doesn't cover it.", "The remaining notes are on the crystal's structure and ground state.", "r²SCAN puts Cu's and Ag's filled d levels too high, so such a compound's gap is typically 0.8 to 1.5 eV too narrow, and can close."], "caution": "Some of these results are doubtful; see the notes after them.", "structure": {"cell": {"a": 6.601, "b": 8.959, "c": 6.032, "beta": 101.44}, "sites": [["Ag", "4g", 0, 0.3231, 0], ["W", "4i", 0.2519, 0, 0.3997], ["O", "2c", 0, 0, 0.5], ["O", "4i", 0.4322, 0, 0.6751], ["O", "8j", 0.2252, 0.1632, 0.2349]], "relaxed_in": "r²SCAN", "starting_structure": "a calculated one from the Alexandria database"}, "values": {"sites": {"Ag": {"Vzz_1e21_V_per_m2": -3.68, "asymmetry": 0.46}, "W": {"Vzz_1e21_V_per_m2": 24.3, "asymmetry": 0.47}, "O1": {"Vzz_1e21_V_per_m2": 5.06, "asymmetry": 0.38, "Vzz_axis": "towards a neighbouring W", "isotope": "17O", "quadrupole_coupling_size_MHz": 3.13, "highest_NQR_line_MHz": 0.915}, "O2": {"Vzz_1e21_V_per_m2": -3.9, "asymmetry": 0.39, "Vzz_axis": "along b", "isotope": "17O", "quadrupole_coupling_size_MHz": 2.41, "highest_NQR_line_MHz": 0.704}, "O3": {"Vzz_1e21_V_per_m2": -3.2, "asymmetry": 0.98, "isotope": "17O", "quadrupole_coupling_size_MHz": 1.98, "highest_NQR_line_MHz": 0.526}}}, "ground_state": {"method": "r²SCAN", "program": "dft", "energy_above_hull_meV_per_atom": 66, "magnetic_order": "none"}, "notes_on_the_results": {"notes": ["By Löwdin's projections, O1's p orbital along the axis of Vzz holds 1.55 electrons, and the two across it 1.69 each on average; O2's p orbital along the axis of Vzz holds 1.74 electrons, and the two across it 1.62 each on average; O3's p orbital along the axis of Vzz holds 1.69 electrons, and the two across it 1.58 each on average. These counts move charge from anions to cations, so they compare only between sites with like neighbours, and to about 0.03 electron. In our tests an imbalance of under 0.2 electron followed the gradient poorly.", "Where the asymmetry is near 1, Vzz's sign and axis say little.", "The remaining notes are on the crystal's structure and ground state.", "The crystal lies 66 meV per atom above another structure of this formula, a measured one (COD 4027815) in space group P-1."]}, "run_times": {"this_property": ["r²SCAN single point with electric field gradients (11 atoms, 216 k-points): 29 s on 4 vCPUs (Intel Xeon).", "r²SCAN single point (11 atoms, 216 k-points): 33 s on 4 vCPUs (Intel Xeon).", "Together these used 4.1 vCPU-minutes."]}}